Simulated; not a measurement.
{"material": "amorphous Zr₀.₈Si₀.₂O₂ on GaN", "family": "amorphous insulators on GaN and silicon carbide", "design": {"channel": "GaN", "host": "Zr", "guest": "Si", "share": 0.2, "nitrogen": 0}, "what": "one cell of amorphous Zr₀.₈Si₀.₂O₂", "formula": "Zr28O70Si7", "method": "Quenched from the melt with the learned potential PET-MAD, which also gave the vibrations, and relaxed with its cell in r²SCAN (our DFT code). The gap with vibrations is from one snapshot, so its difference from the gap at rest is noisy. A gap is at Γ. It passes over one filled level for every 20 anions, and up to as many empty ones that are spread over fewer than ten atoms. The optical permittivity is from r²SCAN in VASP.", "check_against_measurements": {"summary": "Barriers for holes were compared with 18 photoemission values from three groups, mostly of simple oxides on GaN. A change of insulator within one group's values was 0.63 eV off, against 1.03 eV for predicting no change, but among the metal oxides alone it was hardly better than predicting no change. Barriers for electrons failed the same check (1.6 eV off, no better than no change), and oxynitrides, the interface's own dipole and the other properties are unchecked.", "properties": {"barrier for holes": {"bar": "missed, with an error in a change of 0.63 eV, where 0.5 was allowed and predicting no change gives 1.03", "least_change_taken_as_resolved": "0.65 eV"}}, "failed": {"barrier for electrons": "an error in a change of 1.63 eV, against a bar of 0.50 and 1.60 for predicting no change"}}, "known_limit": "Against 12 measured cases on GaN and SiC, ten of this method's conduction edges were within about 0.8 eV, as often high as low. MgO's was about 3 eV too low, and that of an oxide of Al and Ti 1.5 eV too high. So a change in the barrier for electrons between insulators was no better than predicting none.", "caveats": ["By our own rule, a cell is partly crystallised if its cations' strongest Bragg peak is over half a perfect crystal's. Glassy ones have 0.15 to 0.4 of it, and some lie between.", "The hybrid's gaps of these glasses can miss those of real films by about 2 eV either way. Silica's is 9.9 eV against a measured 8.9 (Afanas'ev and Stesmans, 2000), and MgO's barriers on GaN are 2.3 eV for holes and 0.1 for electrons, against a measured 1.2 and 2.8 (Supardan and colleagues, 2019)."], "quench_ps": 14.4, "partly_crystallised": false, "density_g_cm3": 4.643, "optical_permittivity_zz": 4.001, "gap_ev": {"r2scan": 4.625, "hse06": 5.727, "dielectric_dependent_pbe0": 6.497, "dielectric_dependent_pbe0_with_vibrations": 6.178}, "cations": {"Si": {"anions_around": 4.0, "median_bond_angstrom": 1.632}, "Zr": {"anions_around": 6.357, "median_bond_angstrom": 2.125}}, "largest_force_left_ev_angstrom": 0.031, "structure_from_learned_potential": {"lattice_angstrom": [[11.109, 0.0, 0.0], [0.0, 11.109, 0.0], [0.0, 0.0, 11.109]], "sites_fractional": [["O", 0.3558, 0.3725, 0.6741], ["O", 0.5392, 0.5408, 0.7994], ["O", 0.8071, 0.3903, 0.3818], ["O", 0.2542, 0.1627, 0.6506], ["O", 0.3714, 0.4299, 0.9507], ["O", 0.8787, 0.4383, 0.7219], ["Zr", 0.138, 0.9337, 0.1459], ["Zr", 0.6469, 0.9676, 0.0573], ["Zr", 0.324, 0.8927, 0.3789], ["Zr", 0.2429, 0.2893, 0.8142], ["Zr", 0.5986, 0.9762, 0.6497], ["Si", 0.6775, 0.7419, 0.8378], ["Zr", 0.5654, 0.2296, 0.7998], ["O", 0.3904, 0.6349, 0.6236], ["O", 0.2564, 0.5125, 0.4244], ["O", 0.2373, 0.5068, 0.1497], ["Zr", 0.3412, 0.5918, 0.2704], ["O", 0.2114, 0.1082, 0.0875], ["O", 0.8408, 0.5893, 0.5419], ["Zr", 0.6348, 0.4362, 0.3103], ["O", 0.6143, 0.7958, 0.537], ["O", 0.9924, 0.0442, 0.1361], ["Zr", 0.7511, 0.2483, 0.0462], ["Si", 0.281, 0.4006, 0.0643], ["O", 0.7788, 0.696, 0.7435], ["O", 0.6352, 0.3474, 0.9351], ["O", 0.8814, 0.2671, 0.1687], ["O", 0.8977, 0.2864, 0.9371], ["O", 0.2006, 0.0031, 0.3008], ["O", 0.5703, 0.8141, 0.1253], ["Zr", 0.3718, 0.7696, 0.7253], ["Zr", 0.8724, 0.0629, 0.5479], ["O", 0.4922, 0.1422, 0.6444], ["Zr", 0.9697, 0.5953, 0.696], ["O", 0.3465, 0.2912, 0.1386], ["O", 0.2008, 0.8379, 0.4984], ["O", 0.0501, 0.4238, 0.4375], ["O", 0.3257, 0.7179, 0.8902], ["Zr", 0.4905, 0.4854, 0.6398], ["O", 0.4192, 0.0852, 0.2302], ["O", 0.6642, 0.6556, 0.9573], ["O", 0.3707, 0.0593, 0.4593], ["O", 0.1018, 0.5962, 0.5745], ["Zr", 0.541, 0.5069, 0.9758], ["O", 0.0852, 0.7358, 0.0897], ["O", 0.6915, 0.0363, 0.2317], ["O", 0.6696, 0.0683, 0.5068], ["Si", 0.5585, 0.773, 0.401], ["O", 0.8841, 0.641, 0.1954], ["O", 0.5213, 0.9093, 0.3616], ["Si", 0.1003, 0.8615, 0.6039], ["O", 0.0089, 0.8434, 0.2649], ["O", 0.1163, 0.3567, 0.696], ["Zr", 0.7998, 0.7659, 0.5542], ["O", 0.8993, 0.1146, 0.371], ["O", 0.4649, 0.4805, 0.2953], ["O", 0.5561, 0.7982, 0.7717], ["O", 0.7211, 0.8664, 0.9068], ["O", 0.8809, 0.1174, 0.7333], ["O", 0.0911, 0.6366, 0.3194], ["Zr", 0.9614, 0.2753, 0.7598], ["O", 0.5854, 0.1505, 0.0425], ["O", 0.9781, 0.7768, 0.6215], ["O", 0.4224, 0.7183, 0.3972], ["O", 0.4005, 0.9434, 0.6525], ["O", 0.6368, 0.342, 0.678], ["Zr", 0.1282, 0.7712, 0.9039], ["Zr", 0.2168, 0.3327, 0.5248], ["Zr", 0.8678, 0.9664, 0.2606], ["Zr", 0.0426, 0.2133, 0.0536], ["O", 0.1682, 0.3467, 0.9856], ["O", 0.7992, 0.0761, 0.9931], ["Si", 0.1162, 0.5538, 0.4374], ["Zr", 0.3961, 0.7942, 0.0518], ["O", 0.4449, 0.6212, 0.0952], ["Zr", 0.3974, 0.1238, 0.0483], ["O", 0.656, 0.6921, 0.3272], ["Zr", 0.5662, 0.1004, 0.3459], ["O", 0.1252, 0.2097, 0.43], ["O", 0.3442, 0.2853, 0.4117], ["O", 0.0947, 0.1845, 0.8601], ["Si", 0.0116, 0.7045, 0.2136], ["O", 0.301, 0.8004, 0.2133], ["O", 0.6488, 0.0728, 0.7963], ["Zr", 0.9622, 0.2846, 0.3461], ["O", 0.9978, 0.8936, 0.8889], ["O", 0.0359, 0.991, 0.5866], ["O", 0.6118, 0.263, 0.2879], ["O", 0.4658, 0.9592, 0.9937], ["O", 0.8911, 0.2577, 0.562], ["O", 0.054, 0.6203, 0.8467], ["Zr", 0.7123, 0.6895, 0.1475], ["O", 0.6665, 0.4989, 0.1377], ["O", 0.3943, 0.1957, 0.8735], ["O", 0.1833, 0.8294, 0.7254], ["Zr", 0.8521, 0.9794, 0.8447], ["Zr", 0.2547, 0.1868, 0.2898], ["Si", 0.3645, 0.0831, 0.6043], ["O", 0.7816, 0.9246, 0.6652], ["O", 0.1032, 0.2779, 0.216], ["O", 0.7937, 0.8559, 0.1335], ["O", 0.6124, 0.4813, 0.496], ["O", 0.2374, 0.8912, 0.002], ["O", 0.8396, 0.8953, 0.4324], ["Zr", 0.7768, 0.412, 0.5634]]}, "structure_after_r2scan": {"lattice_angstrom": [[11.082, 0.056, 0.171], [0.056, 11.559, 0.072], [0.171, 0.072, 10.812]], "sites_fractional": [["O", 0.3418, 0.3686, 0.6737], ["O", 0.549, 0.5304, 0.8035], ["O", 0.8017, 0.3895, 0.3797], ["O", 0.2536, 0.1249, 0.6937], ["O", 0.3935, 0.4314, 0.9821], ["O", 0.8777, 0.4375, 0.7217], ["Zr", 0.1476, 0.9399, 0.1331], ["Zr", 0.645, 0.9664, 0.0505], ["Zr", 0.3265, 0.9058, 0.3705], ["Zr", 0.2352, 0.2624, 0.8088], ["Zr", 0.6018, 0.9787, 0.647], ["Si", 0.6767, 0.7447, 0.8424], ["Zr", 0.5739, 0.2194, 0.8171], ["O", 0.4016, 0.6221, 0.6218], ["O", 0.2502, 0.5262, 0.4239], ["O", 0.2394, 0.4951, 0.1644], ["Zr", 0.3454, 0.5989, 0.2627], ["O", 0.2165, 0.1024, 0.0678], ["O", 0.8265, 0.5901, 0.539], ["Zr", 0.6314, 0.4294, 0.3094], ["O", 0.6078, 0.8052, 0.5488], ["O", 0.998, 0.0465, 0.1256], ["Zr", 0.7471, 0.235, 0.0611], ["Si", 0.285, 0.3917, 0.0768], ["O", 0.7755, 0.7028, 0.7379], ["O", 0.6421, 0.3451, 0.9534], ["O", 0.8843, 0.2612, 0.1763], ["O", 0.8881, 0.2808, 0.9413], ["O", 0.2, 0.0106, 0.2954], ["O", 0.5693, 0.8169, 0.1204], ["Zr", 0.3754, 0.7605, 0.7127], ["Zr", 0.8777, 0.0572, 0.5441], ["O", 0.4893, 0.1315, 0.6527], ["Zr", 0.9481, 0.5992, 0.7006], ["O", 0.3408, 0.2805, 0.154], ["O", 0.2005, 0.833, 0.4803], ["O", 0.0469, 0.4328, 0.4131], ["O", 0.3195, 0.7119, 0.8799], ["Zr", 0.487, 0.4718, 0.6499], ["O", 0.4245, 0.0884, 0.2405], ["O", 0.673, 0.6566, 0.9613], ["O", 0.3483, 0.0664, 0.4675], ["O", 0.0872, 0.5739, 0.5799], ["Zr", 0.5538, 0.5051, 0.985], ["O", 0.1017, 0.7301, 0.0862], ["O", 0.6965, 0.0515, 0.2199], ["O", 0.6742, 0.0744, 0.503], ["Si", 0.5589, 0.7902, 0.4064], ["O", 0.8874, 0.657, 0.1893], ["O", 0.5254, 0.9249, 0.3712], ["Si", 0.0981, 0.8508, 0.5907], ["O", 0.0116, 0.8514, 0.2494], ["O", 0.1119, 0.3376, 0.6921], ["Zr", 0.7959, 0.7657, 0.5393], ["O", 0.9104, 0.1117, 0.368], ["O", 0.464, 0.4878, 0.2968], ["O", 0.5457, 0.7891, 0.7929], ["O", 0.7234, 0.8654, 0.9042], ["O", 0.8852, 0.1146, 0.7283], ["O", 0.0831, 0.6524, 0.3249], ["Zr", 0.9521, 0.2728, 0.7585], ["O", 0.5857, 0.1456, 0.0228], ["O", 0.9772, 0.7669, 0.5992], ["O", 0.4272, 0.7344, 0.3877], ["O", 0.408, 0.9333, 0.6446], ["O", 0.6353, 0.3323, 0.6868], ["Zr", 0.127, 0.7653, 0.8966], ["Zr", 0.2136, 0.3618, 0.5224], ["Zr", 0.8725, 0.9726, 0.2508], ["Zr", 0.0413, 0.2124, 0.0565], ["O", 0.181, 0.3382, 0.9876], ["O", 0.8015, 0.07, 0.991], ["Si", 0.1059, 0.5582, 0.4325], ["Zr", 0.397, 0.7993, 0.0349], ["O", 0.4411, 0.6337, 0.0954], ["Zr", 0.3964, 0.1268, 0.0538], ["O", 0.6714, 0.7201, 0.3424], ["Zr", 0.5752, 0.1083, 0.3421], ["O", 0.1249, 0.2263, 0.4515], ["O", 0.3446, 0.2939, 0.4204], ["O", 0.0797, 0.1826, 0.8658], ["Si", 0.0155, 0.7148, 0.2086], ["O", 0.3035, 0.822, 0.2015], ["O", 0.6523, 0.0639, 0.7974], ["Zr", 0.961, 0.2839, 0.3543], ["O", 0.9985, 0.8884, 0.8861], ["O", 0.0358, 0.9778, 0.5829], ["O", 0.6191, 0.265, 0.2603], ["O", 0.4611, 0.9661, 0.9991], ["O", 0.8861, 0.2613, 0.5585], ["O", 0.034, 0.628, 0.8492], ["Zr", 0.7149, 0.7001, 0.1517], ["O", 0.6683, 0.519, 0.1519], ["O", 0.4007, 0.211, 0.8823], ["O", 0.1823, 0.8144, 0.7103], ["Zr", 0.8571, 0.9775, 0.841], ["Zr", 0.2548, 0.1866, 0.312], ["Si", 0.3628, 0.0704, 0.6166], ["O", 0.7849, 0.9236, 0.6589], ["O", 0.1058, 0.261, 0.2237], ["O", 0.789, 0.8642, 0.1361], ["O", 0.6059, 0.4685, 0.499], ["O", 0.2385, 0.8892, 0.9807], ["O", 0.8395, 0.9009, 0.4245], ["Zr", 0.7736, 0.4127, 0.5655]]}, "run_times": ["r²SCAN and HSE06 on the channel's crystal in our DFT code (4 atoms): 11 s on 16 vCPUs (Intel Xeon).", "melt, quench and vibrations of the glass with PET-MAD, 6 runs (105 atoms): 1,976 to 2,163 s each on 4 vCPUs (AMD EPYC).", "r²SCAN relaxation of the glass in our DFT code, 6 runs (105 atoms): 172 to 545 s each on 16 vCPUs (AMD EPYC, Intel Xeon).", "levels of the glass in our DFT code, once with HSE06 and twice with dielectric-dependent PBE0, 6 runs (105 atoms): 219 to 463 s each on 16 vCPUs (AMD EPYC, Intel Xeon).", "melt and quench of the insulator on the channel with PET-MAD, 10 runs (282 atoms): 1,074 to 4,193 s each on 16 vCPUs (AMD EPYC, Intel Xeon).", "r²SCAN relaxation of the stack in our DFT code, 10 runs (372 atoms): 355 to 721 s each on 16 vCPUs (AMD EPYC, Intel Xeon)."]}